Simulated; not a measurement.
{"formula": "Na2Ti2Sb2O", "space_group": "I4/mmm", "property": "relaxed structure and ground state", "method": {"name": "LAK", "program": "VASP 6.6.1", "in_general": "The crystal is relaxed with density functional theory in VASP, a plane-wave PAW code, using LAK, a meta-GGA functional, with spin. DFT starts from a learned potential's guess (PET-MAD or PET-OMat) where that lies near the starting structure, and from the starting structure too where the guess goes far. A few collinear magnetic orders are tried wherever a moment survives, and the relaxation keeps the starting symmetry unless such an order lowers it. All this is at 0 K, for perfectly ordered crystals, without zero-point energy, spin–orbit coupling, a Hubbard U or long-range dispersion forces. VASP gives the energies, forces and stresses, and our own optimiser moves the atoms and the cell, with the stress corrected for the finite cutoff.", "caveats": ["The ground state's runs didn't search the filling of the open d or f shell, so a state of lower energy, perhaps with a gap, may have been missed."]}, "caution": "Some of these results are doubtful; see the notes after them.", "structure": {"cell": {"a": 4.215, "c": 16.501}, "sites": [["Na", "4e", 0, 0, 0.1779], ["Ti", "4c", 0, 0.5, 0], ["Sb", "4e", 0, 0, 0.3769], ["O", "2a", 0, 0, 0]], "relaxed_in": "LAK", "starting_structure": "a measured one from the Crystallography Open Database", "before_relaxation": {"space_group": "I4/mmm", "cell": {"a": 4.153, "c": 16.56}, "sites": [["Na", "4e", 0, 0, 0.1812], ["Ti", "4c", 0, 0.5, 0], ["Sb", "4e", 0, 0, 0.3785], ["O", "2a", 0, 0, 0]]}}, "values": {"volume_Å3_per_atom": 20.94, "density_g_per_cm3": 4.54, "formation_energy_eV_per_atom": -1.17, "band_gap_eV": 0.0, "magnetic_order": "antiferromagnetic", "net_spin_moment_μB_per_formula_unit": 0.0, "largest_atomic_spin_moment_μB": 0.57}, "measured": ["Measured at an unlisted temperature: a = 4.153 Å and c = 16.560 Å (Ozawa et al., Journal of Solid State Chemistry 153, 275, 2000; COD 1521710). The relaxed volume is 2.6% larger. In the measured cell, the relaxed fractional coordinates put every atom within 0.06 Å of its measured place."], "notes_on_the_results": {"notes": ["Relaxed Na₂Ti₂Sb₂O: space group I4/mmm, 7 atoms in the primitive cell, 20.94 Å³ per atom, 4.54 g/cm³", "Neighbours: Na has 1 O at 2.94 Å and 5 Sb (4 at 3.11 and 1 at 3.28 Å). Ti has 2 O at 2.11 Å (180° apart), 4 Sb at 2.93 Å and 4 Ti at 2.98 Å. Sb has 4 Ti at 2.93 Å and 5 Na (4 at 3.11 and 1 at 3.28 Å). O has 4 Ti at 2.11 Å and 2 Na at 2.94 Å [OTi₄ square]. The shortest Na–Ti distance is 3.61 Å and Na–Na 3.81 Å.", "Formation energy: −1.170 eV per atom, from bcc Na (space group Im-3m), ω-Ti (space group P6/mmm, ferrimagnetic in LAK, unlike the real metal; LAK puts this form 16 meV per atom lower than hcp Ti), rhombohedral Sb (space group R-3m) and O₂ molecules.", "Magnetism: antiferromagnetic, with no net moment. Spins are opposed in half of the Ti–Ti pairs at 2.98 Å and in half at 4.22 Å. The pairs that O bridges at over 140° are Ti–O–Ti at 4.22 Å (180°), all opposed. The moments within atomic spheres, whose radii are about 0.4 of each atom's shortest bond and so grow with it, are Ti ±0.57; Sb ±0.06 and 0.00 μB.", "This is the lowest state found from nine collinear starts. On the structure relaxed from parallel spins, rougher runs with fewer k-points give the states these energies in meV per Ti, by the share of Ti–Ti pairs that are opposed: this order (half at 2.99 Å, half at 4.23 Å and half at 8.23 Å), −12.5; parallel, 0; none at 2.99 Å, none at 4.23 Å and all at 8.23 Å, +0.8; all at 2.99 Å, none at 4.23 Å and all at 8.23 Å (0.3 μB on Ti), +20; half at 2.99 Å, all at 4.23 Å and none at 8.23 Å, +38. With each relaxed and with the full k-points, this state lies 24 meV per Ti below parallel spins. The list leaves out further states, from +5.5 up.", "This order shifts atoms by up to 0.04 Å, which is averaged out in the structure above.", "Band gap (LAK): none, as the valence and conduction bands overlap, by at least 0.38 eV. The density of states at the Fermi level, averaged over about 0.1 eV, is 0.16 per eV per atom."]}, "run_times": {"this_calculation": ["VASP, LAK single point, 7 runs (light settings): from 3.8 min (7 atoms, 75 k-points, spin-polarised) to 26 min (14 atoms, 100 k-points, spin-polarised) on 4 vCPUs (AMD EPYC), summing to 77 min.", "VASP, LAK single point, 7 runs (spin-polarised): from 4.5 min (7 atoms, 400 k-points) to 41 min (28 atoms, 50 k-points, light settings) on 16 vCPUs, summing to 2.6 h.", "VASP, LAK single point (28 atoms, 100 k-points, spin-polarised): 2.0 h on 32 vCPUs (AMD EPYC).", "The learned potential PET-OMat, finite-difference Hessian to precondition DFT's relaxation, 2 runs: 8 s (7 atoms) and 12 s (28 atoms) on 4 vCPUs (Intel Xeon).", "VASP, LAK relaxation (7 atoms, 147 k-points, spin-polarised, 5 steps): 9.8 min on 16 vCPUs (Intel Xeon).", "VASP, LAK relaxation (28 atoms, 45 k-points, spin-polarised, 6 steps): 98 min on 32 vCPUs (AMD EPYC).", "VASP, LAK single point with band energies, 2 runs (28 atoms, 100 k-points, spin-polarised): 72 min (bands at 38 k-points) and 2.0 h (bands at 106 k-points) on 32 vCPUs (AMD EPYC).", "Together these used 268 vCPU-hours."]}}